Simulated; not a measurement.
{"formula": "LuMn2O5", "space_group": "Pbam", "property": "electric field gradients and quadrupole couplings", "method": {"name": "r²SCAN+U (U = 1.7 eV on Mn)", "program": "dft", "known_error": "In our tests on 74 crystals, none a known magnet or with a U, 83 quadrupole couplings lay typically 10% from the measured ones, but small ones can be far off, and in four salts with nearly degenerate d orbitals Fe's Mössbauer splittings were mostly 1.6 to 3 times too large."}, "notes": ["The gradients are for atoms at rest. Vzz is the tensor's principal value of largest size. A coupling is the size of eQVzz/h, for the isotope's tabulated quadrupole moment Q (Stone, IAEA, INDC(NDS)-0833, 2021). A site's number counts its element's sites in the structure's order.", "Spin–orbit coupling is left out, which can move the gradients at and beside Lu. In our tests it moved some heavy elements' by next to nothing, and Bi's in Bi₂Se₃ by over half.", "The remaining notes are on the crystal's structure and ground state.", "In our tests on oxides, the gap in r²SCAN with a U missed measured ones by 0.5 eV on average, and was about as often too wide as too narrow.", "r²SCAN+U can choose the wrong magnetic order, or give one to a crystal that really has none."], "caution": "Some of these results are doubtful; see the notes after them.", "values": {"sites": {"Lu": {"Vzz_1e21_V_per_m2": 10.9, "asymmetry": 0.87, "isotope": "175Lu", "quadrupole_coupling_size_MHz": 922, "highest_NQR_line_MHz": 182}, "Mn1": {"Vzz_1e21_V_per_m2": 1.21, "asymmetry": 0.79, "Vzz_axis": "at 47° to its shortest bond (to O)", "isotope": "55Mn", "quadrupole_coupling_size_MHz": 9.65, "highest_NQR_line_MHz": 2.64}, "Mn2": {"Vzz_1e21_V_per_m2": 1.59, "asymmetry": 0.51, "Vzz_axis": "at 51° to its shortest bond (to O)", "isotope": "55Mn", "quadrupole_coupling_size_MHz": 12.7, "highest_NQR_line_MHz": 3.64}, "O1": {"Vzz_1e21_V_per_m2": -4.05, "asymmetry": 0.09, "isotope": "17O", "quadrupole_coupling_size_MHz": 2.51, "highest_NQR_line_MHz": 0.751}, "O2": {"Vzz_1e21_V_per_m2": -4.5, "asymmetry": 0.78, "isotope": "17O", "quadrupole_coupling_size_MHz": 2.79, "highest_NQR_line_MHz": 0.765}, "O3": {"Vzz_1e21_V_per_m2": -9.44, "asymmetry": 0.01, "isotope": "17O", "quadrupole_coupling_size_MHz": 5.84, "highest_NQR_line_MHz": 1.75}, "O4": {"Vzz_1e21_V_per_m2": 5.12, "asymmetry": 0.61, "isotope": "17O", "quadrupole_coupling_size_MHz": 3.17, "highest_NQR_line_MHz": 0.894}}}, "structure": {"cell": {"a": 7.155, "b": 8.408, "c": 5.67}, "sites": [["Lu", "4g", 0.1357, 0.3299, 0], ["Mn", "4e", 0, 0, 0.2535], ["Mn", "4h", 0.0863, 0.652, 0.5], ["O", "4f", 0, 0.5, 0.2682], ["O", "4g", 0.1643, 0.0588, 0], ["O", "4h", 0.1501, 0.071, 0.5], ["O", "8i", 0.1102, 0.7942, 0.2397]], "relaxed_in": "r²SCAN+U (U = 1.7 eV on Mn)", "starting_structure": "a measured one from the Crystallography Open Database"}, "ground_state": {"method": "r²SCAN+U", "program": "dft", "energy_above_hull_meV_per_atom": 0, "magnetic_order": "antiferromagnetic"}, "notes_on_the_results": {"notes": ["By Löwdin's projections, Mn1's d orbitals hold 4.98 electrons, and dxy + dx²−y² − (dxz + dyz)/2 − dz² is 0.00, with z along the axis of Vzz; Mn2's d orbitals hold 5.04 electrons, and dxy + dx²−y² − (dxz + dyz)/2 − dz² is +0.18, with z along the axis of Vzz. These counts move charge from anions to cations, so they compare only between sites with like neighbours, and to about 0.03 electron. A positive imbalance makes Vzz more positive, but uneven p orbitals, which aren't counted, often outweigh it.", "The gradients are those of the magnetic state, whose order, uneven filling of the orbitals or slight distortion can give a site a gradient or an asymmetry that the structure's symmetry forbids. Where it makes a site's atoms differ, the largest is given. Vzz runs from +1.42 to +1.59 at Mn2, from +10.5 to +10.9 at Lu, from −4.50 to −4.30 at O2 and from −9.44 to −8.49 at O3. An NQR line leaves out the hyperfine field of that order, which would split it.", "Where the asymmetry is near 1, Vzz's sign and axis say little.", "The remaining notes are on the crystal's structure and ground state.", "The electrons with a U may settle in several states, and this is the lowest that a search found in this cell."]}, "run_times": {"this_property": ["r²SCAN+U single point with electric field gradients (64 atoms, 64 k-points, spin-polarised): 7.0 min on 16 vCPUs (AMD EPYC).", "r²SCAN+U single point (64 atoms, 64 k-points, spin-polarised): 5.1 min on 16 vCPUs (AMD EPYC).", "Together these used 3.2 vCPU-hours."]}}